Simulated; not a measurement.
{"formula": "Ti6TaZn5", "space_group": "Immm", "property": "Bader charges", "method": {"name": "r²SCAN, with Bader's analysis of the density", "program": "our DFT code", "known_error": "In our tests on over 100 crystals, our DFT code's and VASP's mean charges of an element differed by 0.01 e in the median, and by about 0.3 e at most, in perchlorates, where our DFT code's match a calculation with all the electrons."}, "notes": ["Sites are numbered by element in the order of the structure's list, and are given only where an element's atoms differ by 0.05 e or more.", "A Bader charge is not an oxidation state: in a salt it's usually smaller, and in an alloy it also counts how the atoms share the space.", "Our own script averages the atoms' charges, and gives any maximum of the density on a bond between two like atoms of a non-metal or metalloid to those atoms.", "Electrons between the atoms, as in an electride, count as an atom's unless the density has a maximum there.", "The values leave out spin–orbit coupling."], "caution": "The crystal's structure or ground state is in some doubt; see the notes after the results.", "structure": {"cell": {"a": 4.491, "b": 6.244, "c": 13.455}, "sites": [["Ti", "4g", 0, 0.2527, 0], ["Ti", "8l", 0, 0.2503, 0.3327], ["Ta", "2b", 0, 0.5, 0.5], ["Zn", "2c", 0.5, 0.5, 0], ["Zn", "4i", 0, 0, 0.1614], ["Zn", "4j", 0.5, 0, 0.3332]], "relaxed_in": "r²SCAN", "starting_structure": "a calculated one from the Alexandria database"}, "values": {"mean_charges_e": {"Ti": 1.08, "Ta": -1.07, "Zn": -1.09}, "charges_of_unlike_sites_e": {"Zn1": -1.04, "Zn2": -1.04, "Zn3": -1.15}, "mean_basin_volumes_Å3": {"Ti": 11.9, "Ta": 22.9, "Zn": 18.8}}, "ground_state": {"method": "r²SCAN", "program": "our DFT code", "energy_above_hull_meV_per_atom": 49, "magnetic_order": "antiferromagnetic"}, "notes_on_the_results": {"notes": ["The remaining notes are on the crystal's structure and ground state.", "DFT often gives a metal weak moments that the real one lacks, so this one's may not be real.", "In its magnetic order, a distortion strains the crystal by up to 0.9% and shifts atoms by up to 0.05 Å, which is averaged out in the structure that is given."]}, "run_times": {"this_property": ["Our DFT code, r²SCAN single point with Bader charges (24 atoms, 240 k-points, spin-polarised): 72 s on 16 vCPUs (AMD EPYC)."]}}